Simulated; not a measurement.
{"formula": "Rb3KTl4Cl8", "space_group": "R-3m", "property": "phonon spectrum", "method": {"name": "harmonic phonons by finite displacements in r²SCAN+rVV10", "program": "The DFT code for the forces and phonopy 4.13 for the interpolation, with our own scripts for the force constants and sums", "known_error": "In our tests of r²SCAN on insulators without moments, the highest optical frequency at Γ, without any longitudinal shift, was typically 1.3% from the measured one (91 crystals) and the entropy at 298 K 1.2% (62), with nine in ten within about 6 and 4%, but one soft polar mode was 30% too low."}, "notes": ["The force constants are from frozen waves at 4 distinct wavevectors, on a superlattice that is at least 18 Å across.", "The LO–TO splitting is from Born charges and ε∞ found by perturbation theory with r²SCAN.", "The optical frequencies at Γ are without the shift of the longitudinal modes.", "The sums over the modes are given whether or not the crystal survives to each temperature, and leave out anharmonicity and thermal expansion.", "An instability between the calculated wavevectors could be missed, as could a weak one to a uniform strain.", "The Debye temperature is that of a Debye spectrum with the same mean frequency, and can lie far from the usual one, which rests on the sound waves.", "The dispersion's lines are in the reciprocal axes of the conventional cell, and run from Γ up to the wave that doubles the primitive cell. A point with * is interpolated, which is least sure for the lowest branches, and can make a real mode imaginary. At ζ = 0 the longitudinal modes have their shift for that direction.", "Wavevectors q are in the reciprocal axes of the conventional cell.", "The vibrations are calculated without spin–orbit coupling, which can shift them with such heavy atoms.", "The remaining notes are on the crystal's structure and ground state.", "Without spin–orbit coupling, the gap in r²SCAN+rVV10 of a halide of Tl or Pb is typically about 10% too narrow.", "With spin–orbit coupling a gap in r²SCAN+rVV10 is usually too narrow, so it needn't be nearer the real one than the gap without."], "structure": {"cell": {"a": 9.075, "c": 22.265}, "sites": [["Rb", "9d", 0.5, 0, 0.5], ["K", "3b", 0, 0, 0.5], ["Tl", "3a", 0, 0, 0], ["Tl", "9e", 0.5, 0, 0], ["Cl", "6c", 0, 0, 0.2513], ["Cl", "18h", 0.1637, 0.8363, 0.5831]], "relaxed_in": "r²SCAN+rVV10", "starting_structure": "a calculated one from the Alexandria database"}, "values": {"has_imaginary_modes": false, "highest_frequency_cm-1": 183, "optical_frequencies_at_gamma_cm-1": [21, 21, 23, 24, 24, 24, 38, 40, 40, 43, 43, 46, 48, 48, 49, 49, 52, 87, 88, 91, 91, 101, 101, 119, 119, 121, 121, 121, 122, 122, 122, 122, 123, 123, 123, 124, 124, 124, 124, 126, 126, 141, 156, 156, 157], "highest_longitudinal_frequency_at_gamma_cm-1": 183, "frequencies_at_zone_boundary_cm-1": {"q = (0, 1/2, 1)": [17, 18, 18, 19, 29, 30, 31, 33, 37, 37, 37, 38, 43, 47, 47, 47, 61, 62, 67, 68, 75, 76, 77, 80, 100, 119, 119, 120, 121, 121, 121, 122, 122, 122, 123, 123, 124, 124, 124, 124, 124, 133, 135, 144, 150, 152, 152, 154], "q = (0, 0, 3/2)": [27, 27, 32, 32, 33, 38, 40, 40, 44, 48, 48, 50, 50, 50, 55, 58, 58, 67, 68, 68, 78, 78, 80, 88, 92, 92, 96, 100, 100, 102, 107, 107, 112, 121, 121, 131, 131, 133, 133, 135, 136, 136, 136, 145, 153, 153, 161, 180], "q = (1/2, 0, 1/2)": [28, 30, 33, 35, 36, 37, 38, 39, 40, 42, 42, 43, 52, 55, 61, 64, 65, 69, 69, 71, 73, 79, 80, 81, 86, 89, 100, 102, 105, 105, 106, 107, 112, 120, 128, 132, 133, 133, 133, 134, 135, 135, 136, 136, 149, 153, 170, 173]}, "dispersion_cm-1": {"(ζ, 0, 0)": {"ζ = 0": [0, 0, 0, 21, 21, 23, 24, 24, 24, 38, 40, 41, 43, 43, 46, 48, 49, 49, 52, 58, 87, 88, 91, 92, 101, 101, 119, 119, 121, 121, 122, 122, 122, 122, 123, 123, 123, 123, 124, 124, 124, 125, 126, 141, 156, 156, 157, 182], "ζ = 3/4*": [18, 27, 28, 28, 31, 35, 37, 39, 39, 41, 42, 43, 50, 55, 57, 57, 58, 60, 66, 69, 75, 79, 80, 85, 92, 94, 101, 104, 106, 108, 114, 119, 120, 123, 123, 124, 125, 130, 133, 133, 133, 135, 136, 144, 152, 154, 160, 174], "ζ = 3/2": [17, 18, 18, 19, 29, 30, 31, 33, 37, 37, 37, 38, 43, 47, 47, 47, 61, 62, 67, 68, 75, 76, 77, 80, 100, 119, 119, 120, 121, 121, 121, 122, 122, 122, 123, 123, 124, 124, 124, 124, 124, 133, 135, 144, 150, 152, 152, 154]}, "(ζ, ζ, 0)": {"ζ = 0": [0, 0, 0, 21, 21, 23, 24, 24, 24, 38, 40, 41, 43, 43, 46, 48, 49, 49, 52, 58, 87, 88, 91, 92, 101, 101, 119, 119, 121, 121, 122, 122, 122, 122, 123, 123, 123, 123, 124, 124, 124, 125, 126, 141, 156, 156, 157, 182], "ζ = 1/3*": [22, 27, 27, 30, 31, 32, 32, 35, 38, 39, 41, 42, 50, 53, 57, 58, 65, 65, 66, 69, 70, 74, 78, 83, 88, 105, 105, 107, 109, 114, 117, 119, 121, 123, 123, 124, 124, 127, 131, 133, 133, 135, 136, 143, 147, 154, 159, 165], "ζ = 1/2": [17, 18, 18, 19, 29, 30, 31, 33, 37, 37, 37, 38, 43, 47, 47, 47, 61, 62, 67, 68, 75, 76, 77, 80, 100, 119, 119, 120, 121, 121, 121, 122, 122, 122, 123, 123, 124, 124, 124, 124, 124, 133, 135, 144, 150, 152, 152, 154]}, "(0, 0, ζ)": {"ζ = 0": [0, 0, 0, 21, 21, 23, 24, 24, 24, 38, 40, 40, 43, 43, 46, 48, 48, 49, 49, 52, 88, 90, 91, 91, 101, 101, 119, 119, 121, 121, 121, 122, 122, 122, 122, 123, 123, 124, 124, 124, 124, 126, 126, 141, 156, 156, 157, 183], "ζ = 3/4*": [20, 20, 27, 29, 29, 30, 34, 35, 35, 41, 42, 42, 48, 48, 49, 49, 50, 57, 57, 64, 82, 86, 86, 86, 96, 96, 109, 109, 110, 110, 113, 113, 116, 120, 120, 129, 129, 130, 130, 132, 132, 133, 133, 144, 155, 155, 159, 181], "ζ = 3/2": [27, 27, 32, 32, 33, 38, 40, 40, 44, 48, 48, 50, 50, 50, 55, 58, 58, 67, 68, 68, 78, 78, 80, 88, 92, 92, 96, 100, 100, 102, 107, 107, 112, 121, 121, 131, 131, 133, 133, 135, 136, 136, 136, 145, 153, 153, 161, 180]}}, "density_of_states": {"bin_width_cm-1": 10, "percent_of_modes": [0, 1, 7, 13, 6, 7, 6, 6, 4, 3, 6, 8, 13, 9, 3, 5, 2, 1, 0]}, "mean_frequency_cm-1": 88, "mean_frequency_by_element_cm-1": {"Rb": 79, "K": 108, "Tl": 41, "Cl": 112}, "debye_temperature_of_the_mean_frequency_K": 169, "widest_gap_cm-1": 0, "zero_point_energy_meV_per_atom": 16.3, "vibrational_free_energy_meV_per_atom": {"50 K": 14, "100 K": 4, "200 K": -31, "298 K": -78, "600 K": -266, "1000 K": -575}, "vibrational_entropy_J_per_K_mol_atoms": {"50 K": 12.0, "100 K": 24.9, "200 K": 40.8, "298 K": 50.5, "600 K": 67.8, "1000 K": 80.5}, "isochoric_heat_capacity_J_per_K_mol_atoms": {"50 K": 15.1, "100 K": 21.4, "200 K": 24.0, "298 K": 24.5, "600 K": 24.8, "1000 K": 24.9}, "isochoric_specific_heat_at_298_K_J_per_g_K": 0.281, "mean_on_site_force_constant_N_per_m": {"Rb": 38, "K": 29, "Tl": 26, "Cl": 29}, "rms_displacement_along_one_axis_at_298_K_Å": {"Rb": 0.175, "K": 0.176, "Tl": 0.182, "Cl": 0.187}, "rms_displacement_along_one_axis_at_0_K_Å": {"Rb": 0.057, "K": 0.069, "Tl": 0.049, "Cl": 0.072}, "rms_displacement_by_axis_at_298_K_Å": {"Rb": {"c": 0.184, "perpendicular to c": 0.17}, "K": {"c": 0.184, "perpendicular to c": 0.172}, "Tl": {"c": 0.174, "perpendicular to c": 0.186}, "Cl": {"c": 0.183, "perpendicular to c": 0.189}}}, "ground_state": {"method": "r²SCAN+rVV10", "program": "dft", "energy_above_hull_meV_per_atom": 26, "magnetic_order": "none"}, "notes_on_the_results": {"notes": ["The zone's boundary is listed only where a wave doubles the cell. The softest mode there has 59% of its kinetic energy on Tl, 22% on Rb and 19% on Cl.", "The spectrum has no gap wider than 6 cm⁻¹."]}, "run_times": {"this_property": ["r²SCAN+rVV10 single point (16 atoms, 32 k-points): 9 s on 4 vCPUs (AMD EPYC).", "r²SCAN+rVV10 single point, 53 runs: from 5 s (16 atoms, 32 k-points) to 70 s (32 atoms, 16 k-points) on 16 vCPUs, summing to 17 min.", "r²SCAN DFPT permittivity and Born charges with their ground state (16 atoms, 16 k-points, further k-points of its own for the field's response): 11 s on 16 vCPUs (AMD EPYC).", "phonopy, phonon spectrum and thermal properties from given force constants (16 atoms): 3 s on 4 vCPUs (AMD EPYC).", "phonopy, phonon density of states from given force constants (16 atoms): 2 s on 4 vCPUs (AMD EPYC).", "phonopy, phonon dispersion from given force constants (16 atoms): 1 s on 4 vCPUs (AMD EPYC).", "Together these used 4.6 vCPU-hours."]}}